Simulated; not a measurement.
{"reaction": "[MoO₂F₄]²⁻ + HF ⇌ [MoOF₅(OH)]²⁻", "what": "Exchange of hydroxide, oxide or water for HF, to give Mo(VI) with 5 × fluoride, at a net charge of −2", "ligand": {"name": "fluoride", "as_a_neutral_molecule": "HF", "SMILES_without_its_movable_protons,_and_with_its_donors_numbered": "[F-:1]"}, "about": "An equilibrium in water at 25 °C and infinite dilution, of the sort that decides what wet etches, cleans and polishes dissolve and keep in solution. A complex here has one central atom, and is given in its lowest form found, with whatever number of bound waters that has. Ions and ligands are crossed to fill series, so many of these species would really precipitate, polymerise or react further, or form too slowly to be seen, and none of that is considered.", "series": ["Exchange of hydroxide, oxide or water for HF, to give M(VI) with 5 × fluoride, at a net charge of −2", "Exchange of hydroxide, oxide or water for L, with a charge of 0, to give Mo(VI) with 5 × L, at a net charge of −2", "Exchange of hydroxide, oxide or water for HF, to give Mo(VI) with n × fluoride, at a net charge of −2", "Exchange of hydroxide, oxide or water for HF, to give Mo(VI) with 5 × fluoride, at a net charge of q"], "method": {"solvent": "There are two models of the water, both inside a continuum. The fuller one gives each solute 12 explicit outer waters, beyond any that are bound to its centre. The other has no outer waters. The continuum has no hydrogen bonds, and hydrates small or highly charged ions too weakly, so without outer waters a reaction that neutralises charge is often too favourable by many powers of ten.", "structures": "The learned potential OrbMol-v2, with a cheap continuum and corrections from DFT, searched the number of bound waters, the donors, the protons' places, the shape and the conformation. The lowest forms were then relaxed in B3LYP-D4 by PySCF, in C-PCM water with SMD's radii, with def2-SVP on H to F, def2-TZVP on heavier atoms (less the main groups' f functions), and diffuse functions on N, chalcogens and halogens. They were ranked by their free energy in ωB97M-V, the main method, less 8 kJ/mol for each bound water, which is our estimate of its gain from outer waters. The lowest was given outer waters, as were any close second and any likely form with one or two more bound waters, which may last only among outer ones. The lowest of those was then taken, by that method and the potential's vibrations, or by DFT's own where those were in doubt. It's used in every method. The model with no outer waters uses the form from which that cluster was begun, which needn't be its own lowest. Except under its clusters, a species is described below as it is with no outer waters.", "outer_waters": "The learned potential searched about 250 arrangements of the outer waters on that form, and B3LYP-D4 relaxed the whole of the likeliest cluster in which the solute keeps its protons and ligands. Its vibrations are from one-sided differences of DFT's forces, less the potential's estimate of their anharmonic error. A solute X has the chemical potential of X(H₂O)₁₂, less that of (H₂O)₁₂ at a twelfth of the liquid's concentration. One minimum so stands for the liquid's many arrangements. Bound waters may come off as it relaxes, which leaves more than 12 outer ones, and those further ones are subtracted at water's own chemical potential. The solute's conformation isn't searched again among the waters, so it may keep an inner hydrogen bond that they would really open. A free ligand, or an ion with only water's ligands, usually has the mean of two or three independent searches. Any CCSD(T) value with outer waters is ωB97M-V's, plus what CCSD(T) changes in the reaction without them, in which each proton is for this counted as H₃O⁺ less H₂O. There is none if a species has another form among the waters.", "free_energies": "All methods share the terms for nuclear motion: a rigid rotor with B3LYP-D4's unscaled harmonic vibrations, from differences of its forces, with Grimme's free-rotor entropy for modes under about 100 cm⁻¹. Small imaginary wavenumbers, which waters' nearly free turns often give, count as real. The terms include the spin's multiplicity and the symmetry number, which for a complex and its clusters is that of its donors on the nearest ideal polyhedron, halved if it's chiral and its ligand isn't. A linear complex has the whole molecule's, if that is larger. Other forms, conformers and orbital degeneracy aren't counted. Solutes are at 1 mol/L, and water is the pure liquid.", "stand_ins": "So it searched again, with a closed-shell element standing in for the centre, for the forms and outer waters of [MoO₂F₄]²⁻, and for the forms and outer waters of [MoOF₅(OH)]²⁻. DFT relaxed both results with the real element, and the second was taken if it was clearly lower or a new form.", "further_searches": "The outer waters of [MoOF₅(OH)]²⁻ were searched three more times than usual, since its first result was in doubt, and it has the mean of the clusters that are given below.", "energies": "Final energies are single points by PySCF, in the def2-TZVPD basis with density fitting, in SMD's continuum of water at 25 °C, with SMD18's radii for Br and I and at least 2 Å for each metal. Elements past Kr have def2's scalar-relativistic core potentials, and there is no other relativity, no spin–orbit coupling and no counterpoise correction. The second continuum is C-PCM, with 1.2 times the van der Waals radii (1.32 Å for H, and at least 2.4 Å for metals) and no surface tensions. The values in a vacuum are on the same structures. There most ions with two or more negative charges don't bind their last electrons, which only the basis holds in. CCSD(T) is a composite estimate of its basis limit in a vacuum, with ωB97M-V's solvation energy added: Hartree–Fock in quadruple zeta, MP2's correlation extrapolated from triple and quadruple zeta (both by PySCF), and Psi4's DLPNO-CCSD(T) less its local MP2 in triple zeta, with its normal cut-offs, but for a tight one on pairs and looser ones on triples. The bases are jun-cc-pV(n+d)Z for H, B to F and Al to Cl, cc-pwCVnZ for the d block, and aug-cc-pwCVnZ less its highest diffuse shell for the heavier p block, with core potentials from Cu on. The d block's outer cores and the heavier p block's d shells are correlated, and other cores are frozen. On 14 small reactions of ours, the local approximation was 0.014 eV (0.6% of their mean size) from canonical CCSD(T) on average, and at most 0.04 eV (3%), and bound every complex a little too weakly. The local approximation can err more for a metal's oxo ions than for other species. On seven such reactions it was within 0.04 eV of canonical CCSD(T) for four, and off by 1.0, 2.2 and 2.3 powers of ten for the rest, the last being for HMnO₄'s pKa with no outer waters, which it puts at −2.0 against the canonical −4.3 (about 50% off). ", "water": "With outer waters, a water molecule's chemical potential is the step from (H₂O)₁₂ to (H₂O)₁₃, by the means of about 16 searches of each. Without them, it's that of one molecule in the continuum, at 55.34 mol/L.", "properties": "Charges, spins and Wiberg's bond orders are of ωB97M-V's orbitals in SMD, in intrinsic atomic orbitals that are built on the free atoms' Hartree–Fock orbitals. The frontier levels are that calculation's too, where the lowest empty one is often a diffuse state, and the dipole is about the centre of mass.", "tests": "Of 464 species that were searched again with twice the starts, 13 came out over 14 kJ/mol lower with outer waters, which is 2.5 powers of ten in a constant, and 13 as much higher. The largest fall was 25 kJ/mol. Of 925 searches of outer waters on ions that had several, 1 ended over 25 kJ/mol above their middle one, or the lower of two. Such a stray is left out, but wouldn't be noticed in a complex with a ligand, which nearly always has only one. In 189 reactions with no outer waters, ωB97M-V/def2-QZVPPD was 2.9 kJ/mol from the main method on average (4.2% of their free energies' mean size). In 189 reactions with no outer waters, ωB97M-V by Psi4 was 0.9 kJ/mol from the main method on average (1.3% of their free energies' mean size).", "runs": "The runs below include those on rival forms, whose warnings needn't apply to the forms that are used."}, "results": [{"model": "with 12 outer waters", "equation": "[MoO₂F₄]²⁻ + HF ⇌ [MoOF₅(OH)]²⁻", "known_error": "We found too few measured constants of this sort to check it. As a rough guide, this is the check of our binding constants. Against 553 binding constants that were measured, or follow from measured constants, ωB97M-V's values with 12 outer waters were 2.5 powers of ten off on average (50% of their mean size), with a mean error of +1.8.", "scatter": "Independent searches of one solute's outer waters scatter by about 6 kJ/mol, which here is a standard deviation of about 1.3 in the value.", "log₁₀ K of exchange": {"ωB97M-V": -14.2, "PBE0-D3(BJ)": -16.3, "r²SCAN-D4": -13.0}}, {"model": "with no outer waters", "equation": "[MoO₂F₄]²⁻ + HF ⇌ [MoOF₅(OH)]²⁻", "known_error": "We found too few measured constants of this sort to check it. As a rough guide, this is the check of our binding constants. Against 553 binding constants that were measured, or follow from measured constants, ωB97M-V's values with no outer waters were 9.3 powers of ten off on average (185% of their mean size), with a mean error of +9.3.", "log₁₀ K of exchange": {"ωB97M-V": -12.1, "PBE0-D3(BJ)": -13.0, "r²SCAN-D4": -9.3, "LC-ωPBE-D3(BJ)": -13.3}, "in_another_continuum": {"ωB97M-V in C-PCM": -12.2}}], "free_energy's_parts_kJ_per_mol": {"ωB97M-V energy in a vacuum": 1.8, "ωB97M-V SMD solvation": 24.3, "B3LYP-D4 nuclear motion, with spin and symmetry": 42.9, "total with no outer waters": 69.0, "ωB97M-V change to the model with outer waters": 11.8, "total with 12 outer waters": 80.8}, "species": [{"species": "[MoO₂F₄]²⁻", "spin": "singlet", "coordination_number": 6, "shape": "octahedral", "opposite_each_other": ["F and F", "F and O", "F and O"], "bonds_to_the_centre": [{"donor": "F", "B3LYP-D4_lengths_Å": [1.948, 1.949, 2.056, 2.056], "ωB97M-V_bond_orders": [0.53, 0.53, 0.37, 0.37]}, {"donor": "O", "B3LYP-D4_lengths_Å": [1.72, 1.72], "ωB97M-V_bond_orders": [1.68, 1.68]}], "ωB97M-V_charges_e": {"Mo": 2.02, "F, on average": -0.66, "O, on average": -0.68}, "ωB97M-V_levels_eV": {"highest filled": -10.392, "lowest empty": 0.197}, "ωB97M-V_dipole_D": 2.56, "ωB97M-V_SMD_solvation_energy_kJ_per_mol": -856.8, "CCSD_T1_diagnostic": 0.0238, "B3LYP-D4_zero_point_energy_kJ_per_mol": 34.8, "symmetry_number": 2, "searched": {"relaxations by the learned potential": 704, "constitutions ranked by DFT": 14, "forms that DFT began to relax": 14}, "its_clusters_with_outer_waters": [{"hydrogen_bonds_given_to_the_outer_waters": 0, "hydrogen_bonds_taken_from_them": 7, "ωB97M-V_charge_on_them_e": -0.37, "B3LYP-D4_bonds_to_the_centre_Å": {"F": [1.941, 1.942, 2.105, 2.109], "O": [1.702, 1.71]}, "ωB97M-V_chemical_potential_less_that_with_no_outer_waters_kJ_per_mol": -15.5}]}, {"species": "HF", "spin": "singlet", "most_positive_proton": {"on": "F", "ωB97M-V_charge_e": 0.511, "B3LYP-D4_bond_length_Å": 0.936}, "ωB97M-V_most_negative_donor's_charge_e": -0.51, "ωB97M-V_levels_eV": {"highest filled": -14.327, "lowest empty": 2.126}, "ωB97M-V_dipole_D": 2.17, "ωB97M-V_SMD_solvation_energy_kJ_per_mol": -17.9, "CCSD_T1_diagnostic": 0.01, "B3LYP-D4_zero_point_energy_kJ_per_mol": 23.4, "symmetry_number": 1, "searched": {"relaxations by the learned potential": 88, "constitutions ranked by DFT": 1, "forms that DFT began to relax": 1}, "its_clusters_with_outer_waters": [{"hydrogen_bonds_given_to_the_outer_waters": 1, "hydrogen_bonds_taken_from_them": 2, "ωB97M-V_charge_on_them_e": 0.17, "ωB97M-V_chemical_potential_less_that_with_no_outer_waters_kJ_per_mol": -12.1}, {"hydrogen_bonds_given_to_the_outer_waters": 1, "hydrogen_bonds_taken_from_them": 1, "ωB97M-V_charge_on_them_e": 0.16, "ωB97M-V_chemical_potential_less_that_with_no_outer_waters_kJ_per_mol": -9.1}, {"hydrogen_bonds_given_to_the_outer_waters": 1, "hydrogen_bonds_taken_from_them": 2, "ωB97M-V_charge_on_them_e": 0.17, "ωB97M-V_chemical_potential_less_that_with_no_outer_waters_kJ_per_mol": -8.6}]}, {"species": "[MoOF₅(OH)]²⁻", "spin": "singlet", "coordination_number": 7, "shape": "pentagonal bipyramidal", "opposite_each_other": ["F and O"], "bonds_to_the_centre": [{"donor": "F", "B3LYP-D4_lengths_Å": [1.975, 1.979, 1.988, 2.008, 2.025], "ωB97M-V_bond_orders": [0.54, 0.54, 0.53, 0.5, 0.41]}, {"donor": "O", "B3LYP-D4_lengths_Å": [1.695], "ωB97M-V_bond_orders": [1.84]}, {"donor": "OH", "B3LYP-D4_lengths_Å": [1.988], "ωB97M-V_bond_orders": [0.73]}], "ωB97M-V_charges_e": {"Mo": 2.12, "F, on average": -0.62, "O": -0.55, "OH": -0.47}, "most_positive_proton": {"on": "O", "ωB97M-V_charge_e": 0.383, "B3LYP-D4_bond_length_Å": 0.971}, "ωB97M-V_levels_eV": {"highest filled": -10.631, "lowest empty": -0.024}, "ωB97M-V_dipole_D": 3.26, "ωB97M-V_SMD_solvation_energy_kJ_per_mol": -850.5, "CCSD_T1_diagnostic": 0.0224, "B3LYP-D4_zero_point_energy_kJ_per_mol": 70.9, "symmetry_number": 1, "searched": {"relaxations by the learned potential": 528, "constitutions ranked by DFT": 10, "forms that DFT began to relax": 11}, "B3LYP-D4_harmonic_wavenumbers_cm⁻¹": "105 126 165 194 291 294 312 318 329 348 367 413 441 473 473 498 506 565 927 954 3755", "B3LYP-D4_atoms_Å": "Mo 0.000 0.000 0.000; F -0.517 1.824 0.713; F -0.471 0.706 -1.820; F -0.762 -0.645 1.719; F -1.954 -0.174 -0.255; F 1.448 -0.048 1.342; O 0.278 -1.571 -0.572; O 1.616 0.870 -0.763; H 1.375 1.181 -1.651", "its_clusters_with_outer_waters": [{"hydrogen_bonds_given_to_the_outer_waters": 1, "hydrogen_bonds_taken_from_them": 7, "ωB97M-V_charge_on_them_e": -0.29, "B3LYP-D4_bonds_to_the_centre_Å": {"F": [1.96, 1.983, 1.989, 1.996, 2.003], "O": [1.703], "OH": [1.977]}, "ωB97M-V_chemical_potential_less_that_with_no_outer_waters_kJ_per_mol": 1.6}, {"hydrogen_bonds_given_to_the_outer_waters": 1, "hydrogen_bonds_taken_from_them": 8, "ωB97M-V_charge_on_them_e": -0.39, "B3LYP-D4_bonds_to_the_centre_Å": {"F": [1.95, 1.988, 1.989, 2.012, 2.071], "O": [1.678], "OH": [1.98]}, "ωB97M-V_chemical_potential_less_that_with_no_outer_waters_kJ_per_mol": -17.8}, {"hydrogen_bonds_given_to_the_outer_waters": 0, "hydrogen_bonds_taken_from_them": 8, "ωB97M-V_charge_on_them_e": -0.44, "B3LYP-D4_bonds_to_the_centre_Å": {"F": [1.966, 1.972, 1.978, 1.982, 2.111], "O": [1.674], "OH": [1.998]}, "ωB97M-V_chemical_potential_less_that_with_no_outer_waters_kJ_per_mol": -22.5}, {"hydrogen_bonds_given_to_the_outer_waters": 0, "hydrogen_bonds_taken_from_them": 6, "ωB97M-V_charge_on_them_e": -0.31, "B3LYP-D4_bonds_to_the_centre_Å": {"F": [1.951, 1.985, 1.999, 2.002, 2.007], "O": [1.69], "OH": [1.999]}, "ωB97M-V_chemical_potential_less_that_with_no_outer_waters_kJ_per_mol": -16.1}], "the_first_cluster's_B3LYP-D4_atoms_Å": "Mo 0.000 0.000 0.000; F -0.095 1.646 1.124; F -0.632 1.122 -1.516; F -0.588 -0.923 1.678; F -1.956 0.096 0.070; F 1.601 -0.464 1.075; O -0.026 -1.461 -0.876; O 1.600 0.754 -0.884; H 1.428 1.212 -1.744; O 3.734 -0.814 -1.622; H 2.917 -0.337 -1.333; H 4.388 -0.589 -0.918; O 5.283 -0.117 0.590; H 4.812 -0.810 1.107; H 4.718 0.686 0.680; O 1.708 1.909 -3.412; H 1.199 1.313 -4.005; H 2.644 1.634 -3.549; O 3.494 2.023 0.619; H 3.794 2.772 0.083; H 2.780 1.594 0.082; O 3.526 -3.450 -0.712; H 2.584 -3.726 -0.690; H 3.529 -2.565 -1.142; O 3.677 -2.122 1.743; H 2.880 -1.569 1.614; H 3.677 -2.698 0.944; O 0.322 0.021 -4.951; H 0.540 -0.094 -5.888; H 0.662 -0.789 -4.491; O 4.285 0.865 -3.713; H 4.172 0.228 -2.962; H 5.005 1.452 -3.439; O 0.820 -4.108 -0.419; H 0.399 -3.271 -0.701; H 0.375 -4.805 -0.923; O -2.144 0.252 -3.636; H -1.377 0.156 -4.240; H -1.724 0.549 -2.804; O 1.200 -2.063 -3.434; H 0.815 -1.867 -2.559; H 0.827 -2.924 -3.675; O 0.219 -3.474 2.296; H 0.439 -3.826 1.411; H -0.046 -2.548 2.115"}], "run_times": ["a search by a learned potential (OrbMol-v2, with a cheap continuum), with single points by B3LYP-D4 in C-PCM water in PySCF, 4 runs (2 to 12 atoms): 18 to 98 s each on 8 vCPUs (AMD EPYC).", "relaxation of the likeliest forms by B3LYP-D4 in C-PCM water, in PySCF, 4 runs (2 to 7 atoms): 16 to 169 s each on 4 vCPUs (AMD EPYC, Intel Xeon).", "a search by a learned potential (OrbMol-v2, with a cheap continuum), with single points and forces by B3LYP-D4 in C-PCM water in PySCF, 2 runs (12 to 13 atoms): 143 to 160 s each on 8 vCPUs (AMD EPYC).", "relaxation of the likeliest forms by B3LYP-D4 in C-PCM water, in PySCF, 3 runs (9 to 10 atoms): 55 to 149 s each on 8 vCPUs (AMD EPYC, Intel Xeon).", "a search by a learned potential (OrbMol-v2, with a cheap continuum and a closed-shell stand-in for the centre), with single points by B3LYP-D4 in C-PCM water in PySCF (10 atoms): 47 s on 8 vCPUs (Intel Xeon).", "a search by a learned potential (OrbMol-v2, with a cheap continuum and a closed-shell stand-in for the centre), with single points and forces by B3LYP-D4 in C-PCM water in PySCF, 2 runs (10 to 12 atoms): 98 to 136 s each on 8 vCPUs (AMD EPYC).", "vibrations by B3LYP-D4 in C-PCM water, in PySCF, 4 runs (2 to 9 atoms): 5 to 241 s each on 4 vCPUs (AMD EPYC, Intel Xeon).", "def2-TZVPD single points in PySCF, in four functionals in SMD water, and in ωB97M-V also in C-PCM and a vacuum, 6 runs (2 to 9 atoms): 9 to 217 s each on 4 vCPUs (AMD EPYC, Intel Xeon).", "a search for forms with more bound waters by a learned potential (OrbMol-v2, with a cheap continuum), with single points by B3LYP-D4 in C-PCM water in PySCF (10 atoms): 28 s on 8 vCPUs (Intel Xeon).", "a search of outer waters by a learned potential (OrbMol-v2, with a cheap continuum), 8 runs (38 to 45 atoms): 374 to 932 s each on 32 vCPUs (AMD EPYC, Intel Xeon).", "relaxation with outer waters by B3LYP-D4 in C-PCM water, in PySCF, 13 runs (38 to 45 atoms): 313 to 1,576 s each on 16 vCPUs (AMD EPYC, Intel Xeon).", "a search of outer waters by a learned potential (OrbMol-v2, with a cheap continuum), with a closed-shell stand-in for the centre, 5 runs (43 to 45 atoms): 566 to 1,267 s each on 32 vCPUs (AMD EPYC, Intel Xeon).", "vibrations with outer waters by B3LYP-D4 in C-PCM water, in PySCF, 12 runs (38 to 45 atoms): 856 to 2,402 s each on 32 vCPUs (AMD EPYC, Intel Xeon).", "def2-TZVPD single points in PySCF, in three functionals in SMD water, 5 runs (43 to 45 atoms): 676 to 1,263 s each on 16 vCPUs (AMD EPYC, Intel Xeon).", "def2-TZVPD single points in PySCF, in three functionals in SMD water, 3 runs (38 atoms): 551 to 857 s each on 8 vCPUs (AMD EPYC, Intel Xeon)."]}